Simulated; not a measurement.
{"material": "amorphous Dy₀.₈Si₀.₂O₁.₆ on SiGe", "family": "amorphous insulators on silicon, germanium and other cubic channels", "design": {"channel": "SiGe", "host": "Dy", "guest": "Si", "share": 0.2, "nitrogen": 0}, "what": "one periodic stack of amorphous Dy₀.₈Si₀.₂O₁.₆ and SiGe(001), with two interfaces", "formula": "Dy36Ge44O88Si53", "method": "A stack is periodic, with two abrupt interfaces on SiGe(001), and has no native oxide, interlayer, hydrogen or fixed charge. The insulator has just enough extra anions to take the electrons of the faces' cut bonds. The channel is an unstrained, ordered cell of eight atoms, and not a random alloy. The insulator was melted and quenched between the faces by the learned potential PET-MAD, with every mass set to 25 u, under restraints that keep the channel whole, its back bonds free of anions, the anions apart and the film unpolarised. Then r²SCAN relaxed it for up to about eight steps at one k-point, with the channel's inner planes held, and lined up the two sides by the potentials at their atoms. The insulator's edges are medians over 6 cells of the glass alone, which PET-MAD quenched and r²SCAN relaxed. They are from PBE0 with 1/ε∞ of exact exchange, in one snapshot of PET-MAD's zero-point and 300 K vibrations. The channel's edges are HSE06's at r²SCAN's lattice, with the valence edge raised as spin–orbit coupling raises r²SCAN's. The code is our DFT code, but for the channel's lattice and spin–orbit shift and the glass's ε∞, which are VASP's.", "check_against_measurements": {"summary": "This method failed its check, against internal photoemission from one group on 12 channels and photoemission from seven groups on silicon. Between channels, a change in the insulator's conduction edge over the channel's valence edge was 0.68 eV off (root mean square), where 0.5 was allowed and predicting no change gives 0.70. A change of insulator was 0.69 eV off for electrons, against 0.64, and 0.87 for holes, against 0.92. Without silica, both were about twice as far off as predicting no change. Against internal photoemission, the conduction edges of insulators other than silica lay 0.5 eV too low on silicon, on average, and 0.5 eV too high on germanium. Barriers for holes were 0.7 eV too high on average, and Al₂O₃'s and HfO₂'s on silicon 0.9 to 2.3 eV too high. Nine of the alloy channels weren't compared, SiGe among them. The channel's gap, which the barrier for electrons subtracts, is unchecked, as are the density, the permittivity and the bonds.", "properties": {}}, "known_limit": "Where our DFT code holds a lanthanide's 4f shell in the core, it uses pslibrary's PAW files with an added f projector. That projector was set by agreement with VASP, so a repeat in VASP isn't wholly independent.", "caveats": ["The potential feels no long-range field, and it sets where the ions near the interface end up, and so the interface's dipole. Melting eight pairs again in r²SCAN moved their mean barriers by up to 0.7 eV, and the standard errors leave that out.", "A stack has a gap if r²SCAN gives it over 0.3 eV at its one k-point. The others are averaged in, and the mean is unsound if they are the majority.", "The learned potential treated Dy as Y. DFT has Dy with its 4f shell in the core, so the edges leave out any 4f levels.", "By our own rule, a cell is partly crystallised if its cations' strongest Bragg peak is over half a perfect crystal's. Glassy ones have 0.15 to 0.4 of it, and some lie between.", "The hybrid's gaps of these glasses can miss those of real films by about 2 eV either way. Silica's is 9.9 eV against a measured 8.9 (Afanas'ev and Stesmans, 2000)."], "this_stack": {"electron_barrier_ev": 1.718, "hole_barrier_ev": 3.522, "r2scan_gap_at_one_k_point_ev": 0.85}, "mean_of_all_stacks": {"electron_barrier_ev": 2.216, "hole_barrier_ev": 3.025, "percent_with_a_gap": 90.0}, "partly_crystallised": false, "strongest_bragg_peak_of_the_cations": 0.357, "mean_atom_of_the_channel_faces": {"bonds_to_insulator_anions": 2.125, "bonds_to_insulator_cations": 0.0, "bonds_along_the_face": 0.0, "share_with_under_four_bonds": 0.0}, "largest_force_left_ev_angstrom": 0.063, "quench_ps": 13.8, "structure_from_learned_potential": {"lattice_angstrom": [[11.106, 0.0, 0.0], [0.0, 11.106, 0.0], [0.0, 0.0, 31.412]], "sites_fractional": [["Si", 0.9869, 0.9675, 0.4387], ["Ge", 0.2732, 0.2805, 0.4418], ["Si", 0.0006, 0.5187, 0.4636], ["Ge", 0.2353, 0.704, 0.4412], ["Si", 0.5129, 0.0151, 0.4425], ["Ge", 0.7313, 0.2108, 0.4422], ["Si", 0.5024, 0.4745, 0.4411], ["Ge", 0.7628, 0.7775, 0.4363], ["Si", 0.1147, 0.3887, 0.4008], ["Ge", 0.3855, 0.1327, 0.3983], ["Si", 0.123, 0.8565, 0.3977], ["Ge", 0.3897, 0.6112, 0.3968], ["Si", 0.6261, 0.3599, 0.3975], ["Ge", 0.887, 0.1178, 0.3968], ["Si", 0.6163, 0.8835, 0.3951], ["Ge", 0.8871, 0.6129, 0.4026], ["Si", 0.0089, 0.2532, 0.355], ["Ge", 0.2479, 0.0002, 0.3565], ["Si", 0.9989, 0.7408, 0.3536], ["Ge", 0.2458, 0.4968, 0.3535], ["Si", 0.5029, 0.2494, 0.3516], ["Ge", 0.7482, 0.0028, 0.3524], ["Si", 0.5025, 0.7495, 0.3535], ["Ge", 0.749, 0.4987, 0.3561], ["Si", 0.1223, 0.125, 0.3094], ["Ge", 0.3778, 0.375, 0.3094], ["Si", 0.1223, 0.625, 0.3094], ["Ge", 0.3778, 0.875, 0.3094], ["Si", 0.6223, 0.125, 0.3094], ["Ge", 0.8778, 0.375, 0.3094], ["Si", 0.6223, 0.625, 0.3094], ["Ge", 0.8778, 0.875, 0.3094], ["Si", 0.0027, 0.0, 0.2652], ["Ge", 0.2472, 0.25, 0.2652], ["Si", 0.0027, 0.5, 0.2652], ["Ge", 0.2472, 0.75, 0.2652], ["Si", 0.5027, 0.0, 0.2652], ["Ge", 0.7472, 0.25, 0.2652], ["Si", 0.5027, 0.5, 0.2652], ["Ge", 0.7472, 0.75, 0.2652], ["Si", 0.1223, 0.375, 0.221], ["Ge", 0.3778, 0.125, 0.221], ["Si", 0.1223, 0.875, 0.221], ["Ge", 0.3778, 0.625, 0.221], ["Si", 0.6223, 0.375, 0.221], ["Ge", 0.8778, 0.125, 0.221], ["Si", 0.6223, 0.875, 0.221], ["Ge", 0.8778, 0.625, 0.221], ["Si", 0.0027, 0.25, 0.1768], ["Ge", 0.2472, 0.0, 0.1768], ["Si", 0.0027, 0.75, 0.1768], ["Ge", 0.2472, 0.5, 0.1768], ["Si", 0.5027, 0.25, 0.1768], ["Ge", 0.7472, 0.0, 0.1768], ["Si", 0.5027, 0.75, 0.1768], ["Ge", 0.7472, 0.5, 0.1768], ["Si", 0.1223, 0.125, 0.1326], ["Ge", 0.3778, 0.375, 0.1326], ["Si", 0.1223, 0.625, 0.1326], ["Ge", 0.3778, 0.875, 0.1326], ["Si", 0.6223, 0.125, 0.1326], ["Ge", 0.8778, 0.375, 0.1326], ["Si", 0.6223, 0.625, 0.1326], ["Ge", 0.8778, 0.875, 0.1326], ["Si", 0.003, 0.001, 0.0855], ["Ge", 0.2472, 0.2477, 0.0869], ["Si", 0.0009, 0.4991, 0.0871], ["Ge", 0.2399, 0.7585, 0.0885], ["Si", 0.5036, 0.0005, 0.0894], ["Ge", 0.751, 0.2478, 0.0893], ["Si", 0.5074, 0.4995, 0.0874], ["Ge", 0.7492, 0.7462, 0.0856], ["Si", 0.1142, 0.3663, 0.043], ["Ge", 0.3888, 0.1288, 0.0442], ["Si", 0.1147, 0.8707, 0.0372], ["Ge", 0.3847, 0.6418, 0.0494], ["Si", 0.6296, 0.3692, 0.0432], ["Ge", 0.8966, 0.148, 0.0433], ["Si", 0.6202, 0.8777, 0.0445], ["Ge", 0.8809, 0.6216, 0.0389], ["Si", 0.0049, 0.2865, 0.9805], ["Ge", 0.2745, 0.9885, 0.0006], ["Si", 0.0193, 0.7157, 0.9893], ["Ge", 0.24, 0.5203, 0.013], ["Si", 0.5304, 0.2296, 0.9975], ["Ge", 0.7406, 0.0286, 0.0091], ["Si", 0.4828, 0.774, 0.9995], ["Ge", 0.7703, 0.4714, 0.9947], ["O", 0.9868, 0.9711, 0.9021], ["O", 0.9569, 0.1678, 0.9481], ["O", 0.2073, 0.1076, 0.7928], ["O", 0.4253, 0.7469, 0.8922], ["O", 0.5605, 0.8491, 0.6337], ["O", 0.7881, 0.2577, 0.4916], ["O", 0.19, 0.6969, 0.8775], ["Dy", 0.7596, 0.9265, 0.5272], ["Dy", 0.4616, 0.7058, 0.7616], ["O", 0.3699, 0.5029, 0.6617], ["Dy", 0.4427, 0.4483, 0.826], ["O", 0.2639, 0.0612, 0.9497], ["Dy", 0.7436, 0.6025, 0.5243], ["O", 0.2727, 0.7692, 0.7549], ["O", 0.5147, 0.5593, 0.5895], ["O", 0.2217, 0.2842, 0.7047], ["Dy", 0.7299, 0.187, 0.689], ["O", 0.016, 0.3847, 0.4816], ["O", 0.5471, 0.6951, 0.9626], ["Si", 0.2083, 0.7849, 0.7097], ["Dy", 0.3983, 0.3376, 0.7303], ["Dy", 0.8642, 0.4525, 0.6183], ["Dy", 0.4398, 0.4732, 0.5341], ["Dy", 0.2906, 0.2099, 0.559], ["O", 0.426, 0.1463, 0.7356], ["O", 0.9991, 0.8585, 0.8124], ["O", 0.0152, 0.4777, 0.6727], ["Si", 0.1772, 0.2464, 0.8071], ["O", 0.8028, 0.2552, 0.6208], ["O", 0.0297, 0.4766, 0.8698], ["O", 0.2623, 0.0769, 0.6567], ["O", 0.967, 0.5785, 0.7456], ["O", 0.5112, 0.9068, 0.7542], ["O", 0.3917, 0.3919, 0.4634], ["Dy", 0.6649, 0.4854, 0.7232], ["Si", 0.6413, 0.9705, 0.6232], ["Dy", 0.169, 0.5312, 0.9138], ["Si", 0.6879, 0.0028, 0.8756], ["Dy", 0.9295, 0.9349, 0.6964], ["O", 0.5734, 0.3346, 0.6901], ["O", 0.5439, 0.2856, 0.8013], ["O", 0.2786, 0.7463, 0.4942], ["O", 0.7522, 0.4354, 0.5623], ["O", 0.8663, 0.0922, 0.5479], ["O", 0.1469, 0.6594, 0.692], ["Dy", 0.6223, 0.7454, 0.8997], ["Dy", 0.7293, 0.2368, 0.7945], ["O", 0.3504, 0.4275, 0.888], ["Dy", 0.0108, 0.3003, 0.7133], ["O", 0.8206, 0.6388, 0.849], ["O", 0.1302, 0.6158, 0.9828], ["O", 0.8934, 0.3805, 0.9715], ["O", 0.9705, 0.7321, 0.9421], ["Dy", 0.6963, 0.9084, 0.7794], ["Si", 0.2233, 0.2176, 0.6584], ["Dy", 0.4385, 0.9977, 0.6962], ["O", 0.7575, 0.8755, 0.8644], ["O", 0.1083, 0.828, 0.5554], ["O", 0.6273, 0.7199, 0.8055], ["O", 0.02, 0.5781, 0.5913], ["Si", 0.8928, 0.0436, 0.9293], ["O", 0.7826, 0.8314, 0.7252], ["O", 0.9272, 0.1297, 0.6875], ["O", 0.7268, 0.4998, 0.7918], ["Dy", 0.9747, 0.2957, 0.8868], ["O", 0.0685, 0.3152, 0.7811], ["Dy", 0.2919, 0.2436, 0.9145], ["O", 0.9303, 0.711, 0.6699], ["O", 0.1093, 0.8882, 0.72], ["O", 0.3649, 0.6372, 0.8211], ["Dy", 0.1624, 0.9155, 0.7918], ["O", 0.7788, 0.936, 0.6404], ["Dy", 0.7069, 0.2375, 0.5558], ["O", 0.6873, 0.4992, 0.9486], ["Dy", 0.1947, 0.4946, 0.6283], ["Dy", 0.7168, 0.7418, 0.6698], ["Dy", 0.2187, 0.9059, 0.6124], ["O", 0.6927, 0.7684, 0.4873], ["O", 0.8078, 0.3306, 0.7316], ["O", 0.2576, 0.4653, 0.5592], ["O", 0.3065, 0.8747, 0.8409], ["O", 0.6385, 0.0599, 0.8308], ["O", 0.4992, 0.302, 0.5615], ["Dy", 0.0031, 0.2023, 0.5057], ["Dy", 0.4338, 0.68, 0.6383], ["O", 0.3067, 0.3152, 0.7977], ["Si", 0.3186, 0.732, 0.8562], ["O", 0.0307, 0.9378, 0.6314], ["O", 0.6294, 0.0889, 0.4644], ["O", 0.5951, 0.5573, 0.8639], ["O", 0.2352, 0.2108, 0.491], ["Dy", 0.436, 0.1215, 0.8054], ["O", 0.3857, 0.8727, 0.9785], ["O", 0.9219, 0.5957, 0.4981], ["O", 0.5581, 0.6685, 0.6998], ["O", 0.8596, 0.3183, 0.8343], ["O", 0.0966, 0.1852, 0.5641], ["O", 0.5853, 0.074, 0.6552], ["O", 0.8705, 0.8955, 0.4598], ["O", 0.3164, 0.4915, 0.9648], ["O", 0.1101, 0.3299, 0.9444], ["Dy", 0.9616, 0.77, 0.6001], ["O", 0.5728, 0.529, 0.4828], ["O", 0.6295, 0.1279, 0.9842], ["O", 0.3158, 0.2904, 0.6262], ["O", 0.7956, 0.7637, 0.5659], ["O", 0.5789, 0.9477, 0.9047], ["O", 0.4692, 0.2902, 0.9555], ["O", 0.4807, 0.5018, 0.7583], ["Dy", 0.9344, 0.4864, 0.8085], ["O", 0.7419, 0.5405, 0.6601], ["Dy", 0.3798, 0.9513, 0.9053], ["Dy", 0.5, 0.3891, 0.6283], ["Dy", 0.9523, 0.7953, 0.8733], ["Si", 0.6936, 0.6019, 0.8267], ["O", 0.0878, 0.2601, 0.6434], ["O", 0.3857, 0.1216, 0.873], ["Dy", 0.4951, 0.4866, 0.9362], ["Si", 0.0052, 0.6089, 0.6979], ["O", 0.3115, 0.8303, 0.6754], ["O", 0.1482, 0.2446, 0.8586], ["O", 0.6421, 0.0184, 0.5745], ["O", 0.1335, 0.5906, 0.4656], ["O", 0.3017, 0.0145, 0.5633], ["O", 0.7843, 0.0975, 0.897], ["O", 0.4186, 0.9626, 0.4757], ["Dy", 0.1562, 0.6369, 0.54], ["Dy", 0.2405, 0.9408, 0.5047], ["O", 0.7373, 0.0845, 0.7489], ["Dy", 0.9631, 0.1228, 0.6119], ["O", 0.0666, 0.0253, 0.477], ["O", 0.8194, 0.964, 0.9643], ["O", 0.2596, 0.6899, 0.6042]]}, "structure_after_r2scan": {"lattice_angstrom": [[11.106, 0.0, 0.0], [0.0, 11.106, 0.0], [0.0, 0.0, 31.412]], "sites_fractional": [["Si", 0.9791, 0.9702, 0.4394], ["Ge", 0.2607, 0.2897, 0.442], ["Si", 0.0042, 0.5244, 0.4583], ["Ge", 0.2341, 0.712, 0.4419], ["Si", 0.5018, 0.0195, 0.4438], ["Ge", 0.7211, 0.2114, 0.4422], ["Si", 0.4948, 0.4744, 0.4425], ["Ge", 0.7516, 0.7854, 0.435], ["Si", 0.1092, 0.3972, 0.3989], ["Ge", 0.3762, 0.1398, 0.4], ["Si", 0.1181, 0.8588, 0.3985], ["Ge", 0.3888, 0.6175, 0.3983], ["Si", 0.618, 0.3598, 0.3979], ["Ge", 0.8832, 0.1229, 0.3975], ["Si", 0.6068, 0.8895, 0.3948], ["Ge", 0.8777, 0.6202, 0.4038], ["Si", 0.0085, 0.255, 0.3545], ["Ge", 0.2465, 0.0, 0.3568], ["Si", 0.9963, 0.7409, 0.3537], ["Ge", 0.2481, 0.4989, 0.3534], ["Si", 0.4985, 0.2474, 0.3514], ["Ge", 0.7467, 0.0033, 0.3526], ["Si", 0.5016, 0.7498, 0.353], ["Ge", 0.7471, 0.4972, 0.3564], ["Si", 0.1223, 0.125, 0.3094], ["Ge", 0.3778, 0.375, 0.3094], ["Si", 0.1223, 0.625, 0.3094], ["Ge", 0.3778, 0.875, 0.3094], ["Si", 0.6223, 0.125, 0.3094], ["Ge", 0.8778, 0.375, 0.3094], ["Si", 0.6223, 0.625, 0.3094], ["Ge", 0.8778, 0.875, 0.3094], ["Si", 0.0027, 0.0, 0.2652], ["Ge", 0.2472, 0.25, 0.2652], ["Si", 0.0027, 0.5, 0.2652], ["Ge", 0.2472, 0.75, 0.2652], ["Si", 0.5027, 0.0, 0.2652], ["Ge", 0.7472, 0.25, 0.2652], ["Si", 0.5027, 0.5, 0.2652], ["Ge", 0.7472, 0.75, 0.2652], ["Si", 0.1223, 0.375, 0.221], ["Ge", 0.3778, 0.125, 0.221], ["Si", 0.1223, 0.875, 0.221], ["Ge", 0.3778, 0.625, 0.221], ["Si", 0.6223, 0.375, 0.221], ["Ge", 0.8778, 0.125, 0.221], ["Si", 0.6223, 0.875, 0.221], ["Ge", 0.8778, 0.625, 0.221], ["Si", 0.0027, 0.25, 0.1768], ["Ge", 0.2472, 0.0, 0.1768], ["Si", 0.0027, 0.75, 0.1768], ["Ge", 0.2472, 0.5, 0.1768], ["Si", 0.5027, 0.25, 0.1768], ["Ge", 0.7472, 0.0, 0.1768], ["Si", 0.5027, 0.75, 0.1768], ["Ge", 0.7472, 0.5, 0.1768], ["Si", 0.1223, 0.125, 0.1326], ["Ge", 0.3778, 0.375, 0.1326], ["Si", 0.1223, 0.625, 0.1326], ["Ge", 0.3778, 0.875, 0.1326], ["Si", 0.6223, 0.125, 0.1326], ["Ge", 0.8778, 0.375, 0.1326], ["Si", 0.6223, 0.625, 0.1326], ["Ge", 0.8778, 0.875, 0.1326], ["Si", 0.0012, 0.0025, 0.0857], ["Ge", 0.2462, 0.249, 0.0878], ["Si", 0.999, 0.4997, 0.0874], ["Ge", 0.2393, 0.7597, 0.0891], ["Si", 0.5025, 0.0011, 0.0897], ["Ge", 0.7498, 0.2492, 0.0895], ["Si", 0.5058, 0.501, 0.088], ["Ge", 0.7479, 0.7472, 0.0863], ["Si", 0.1154, 0.3687, 0.0435], ["Ge", 0.387, 0.1306, 0.0448], ["Si", 0.114, 0.8721, 0.0374], ["Ge", 0.3851, 0.6439, 0.0499], ["Si", 0.6259, 0.3703, 0.0438], ["Ge", 0.8936, 0.1477, 0.0428], ["Si", 0.6192, 0.8777, 0.0447], ["Ge", 0.8775, 0.6223, 0.0393], ["Si", 0.0009, 0.285, 0.9832], ["Ge", 0.2737, 0.9894, 0.0021], ["Si", 0.0182, 0.7169, 0.9916], ["Ge", 0.2404, 0.5228, 0.0146], ["Si", 0.5275, 0.2309, 0.9981], ["Ge", 0.7368, 0.0292, 0.0097], ["Si", 0.4808, 0.7756, 0.0002], ["Ge", 0.7675, 0.47, 0.9958], ["O", 0.9807, 0.9714, 0.9023], ["O", 0.9558, 0.1672, 0.9494], ["O", 0.1982, 0.1122, 0.7942], ["O", 0.4225, 0.7536, 0.8924], ["O", 0.5527, 0.8465, 0.636], ["O", 0.7702, 0.2667, 0.4919], ["O", 0.1865, 0.7001, 0.8824], ["Dy", 0.7403, 0.9333, 0.5256], ["Dy", 0.451, 0.7121, 0.7653], ["O", 0.3556, 0.5058, 0.6663], ["Dy", 0.43, 0.4514, 0.8279], ["O", 0.262, 0.0638, 0.9514], ["Dy", 0.7585, 0.6083, 0.519], ["O", 0.2616, 0.7723, 0.7571], ["O", 0.4976, 0.5612, 0.5953], ["O", 0.2094, 0.287, 0.7068], ["Dy", 0.7134, 0.1937, 0.6922], ["O", 0.9915, 0.3896, 0.4766], ["O", 0.5437, 0.6978, 0.9626], ["Si", 0.1973, 0.7892, 0.7118], ["Dy", 0.3843, 0.3475, 0.7317], ["Dy", 0.8522, 0.461, 0.6182], ["Dy", 0.4367, 0.4851, 0.5366], ["Dy", 0.243, 0.2449, 0.559], ["O", 0.4208, 0.1559, 0.7359], ["O", 0.9974, 0.8493, 0.815], ["O", 0.0068, 0.4809, 0.6722], ["Si", 0.1663, 0.2509, 0.8081], ["O", 0.7868, 0.265, 0.621], ["O", 0.02, 0.4829, 0.8722], ["O", 0.2637, 0.0764, 0.6618], ["O", 0.9513, 0.577, 0.7454], ["O", 0.4969, 0.9179, 0.7605], ["O", 0.382, 0.3962, 0.4652], ["Dy", 0.6544, 0.4908, 0.7254], ["Si", 0.633, 0.9672, 0.6242], ["Dy", 0.1642, 0.5323, 0.9164], ["Si", 0.6827, 0.0093, 0.8774], ["Dy", 0.9203, 0.9402, 0.6961], ["O", 0.5618, 0.3426, 0.6922], ["O", 0.533, 0.2914, 0.8036], ["O", 0.2609, 0.759, 0.4957], ["O", 0.7451, 0.4485, 0.561], ["O", 0.848, 0.095, 0.5469], ["O", 0.1354, 0.6633, 0.6942], ["Dy", 0.617, 0.75, 0.9], ["Dy", 0.7187, 0.245, 0.797], ["O", 0.3387, 0.4297, 0.8896], ["Dy", 0.9993, 0.3033, 0.7133], ["O", 0.805, 0.6426, 0.8539], ["O", 0.1275, 0.6157, 0.9849], ["O", 0.8895, 0.379, 0.9721], ["O", 0.9677, 0.7332, 0.9445], ["Dy", 0.6848, 0.9157, 0.7826], ["Si", 0.2165, 0.2151, 0.6615], ["Dy", 0.4305, 0.002, 0.6988], ["O", 0.751, 0.8831, 0.8642], ["O", 0.0991, 0.831, 0.5579], ["O", 0.6171, 0.722, 0.8086], ["O", 0.0068, 0.5895, 0.5925], ["Si", 0.8894, 0.0455, 0.9303], ["O", 0.7705, 0.8442, 0.7268], ["O", 0.905, 0.1341, 0.6884], ["O", 0.7194, 0.5024, 0.7945], ["Dy", 0.9649, 0.3025, 0.8901], ["O", 0.0573, 0.3181, 0.7814], ["Dy", 0.2834, 0.2458, 0.9155], ["O", 0.9206, 0.7167, 0.6712], ["O", 0.0978, 0.8926, 0.7217], ["O", 0.3527, 0.6399, 0.8233], ["Dy", 0.1552, 0.919, 0.7939], ["O", 0.7727, 0.9285, 0.6386], ["Dy", 0.6914, 0.2528, 0.556], ["O", 0.6834, 0.4986, 0.9502], ["Dy", 0.1835, 0.5157, 0.6288], ["Dy", 0.708, 0.7451, 0.6729], ["Dy", 0.2071, 0.9133, 0.6144], ["O", 0.6817, 0.7691, 0.4858], ["O", 0.7955, 0.3353, 0.7341], ["O", 0.2464, 0.4685, 0.5601], ["O", 0.2965, 0.8772, 0.8427], ["O", 0.6308, 0.0691, 0.8335], ["O", 0.495, 0.3168, 0.5632], ["Dy", 0.9747, 0.2106, 0.5022], ["Dy", 0.4236, 0.683, 0.6431], ["O", 0.2949, 0.3217, 0.7986], ["Si", 0.3108, 0.7359, 0.8588], ["O", 0.021, 0.9491, 0.632], ["O", 0.6238, 0.0865, 0.4656], ["O", 0.5829, 0.556, 0.8659], ["O", 0.2121, 0.2204, 0.4905], ["Dy", 0.4297, 0.124, 0.8055], ["O", 0.3835, 0.8742, 0.9795], ["O", 0.9477, 0.607, 0.4995], ["O", 0.5498, 0.6746, 0.7041], ["O", 0.8539, 0.3224, 0.8361], ["O", 0.0504, 0.2371, 0.5633], ["O", 0.5817, 0.0692, 0.6577], ["O", 0.8608, 0.899, 0.4594], ["O", 0.3152, 0.4941, 0.9661], ["O", 0.106, 0.3305, 0.9464], ["Dy", 0.9479, 0.7812, 0.6002], ["O", 0.5684, 0.5273, 0.4838], ["O", 0.6276, 0.1305, 0.9848], ["O", 0.3018, 0.2917, 0.628], ["O", 0.7917, 0.7683, 0.561], ["O", 0.5745, 0.953, 0.9066], ["O", 0.465, 0.2905, 0.9559], ["O", 0.4713, 0.5085, 0.7608], ["Dy", 0.9268, 0.4879, 0.8102], ["O", 0.7348, 0.5462, 0.6627], ["Dy", 0.3751, 0.9559, 0.9063], ["Dy", 0.4805, 0.3904, 0.6307], ["Dy", 0.944, 0.7945, 0.876], ["Si", 0.6826, 0.6026, 0.8295], ["O", 0.0787, 0.2389, 0.6464], ["O", 0.3756, 0.1246, 0.8731], ["Dy", 0.4919, 0.4871, 0.9368], ["Si", 0.9934, 0.6115, 0.6985], ["O", 0.3018, 0.8339, 0.6782], ["O", 0.137, 0.2511, 0.8596], ["O", 0.6269, 0.0146, 0.5758], ["O", 0.1439, 0.585, 0.4631], ["O", 0.2558, 0.0436, 0.5658], ["O", 0.7806, 0.1026, 0.8987], ["O", 0.4101, 0.9705, 0.479], ["Dy", 0.1334, 0.6405, 0.5367], ["Dy", 0.2268, 0.955, 0.5064], ["O", 0.7186, 0.0927, 0.7521], ["Dy", 0.942, 0.1318, 0.6108], ["O", 0.0521, 0.0281, 0.4795], ["O", 0.8153, 0.9648, 0.9646], ["O", 0.249, 0.6946, 0.6083]]}, "definitions": "The barrier for holes is the channel's valence edge less the insulator's, and that for electrons is the insulator's conduction edge less the channel's. By our own rule, the glass's valence edge passes over one filled level for every 20 anions, which in oxides usually puts it 0.2 to 0.7 eV under the highest, and with nitrogen can put it further. Its conduction edge passes over up to as many empty levels that are spread over fewer than ten atoms.", "run_times": ["r²SCAN and HSE06 on the channel's crystal in our DFT code (8 atoms): 40 s on 16 vCPUs (AMD EPYC).", "melt, quench and vibrations of the glass with PET-MAD, 6 runs (104 atoms): 2,718 to 3,386 s each on 4 vCPUs (AMD EPYC).", "r²SCAN relaxation of the glass in our DFT code, 6 runs (104 atoms): 102 to 587 s each on 16 vCPUs (AMD EPYC, Intel Xeon).", "levels of the glass in our DFT code, once with HSE06 and twice with dielectric-dependent PBE0, 6 runs (104 atoms): 257 to 673 s each on 16 vCPUs (AMD EPYC, Intel Xeon).", "melt and quench of the insulator on the channel with PET-MAD, 10 runs (221 atoms): 556 to 2,001 s each on 16 vCPUs (AMD EPYC, Intel Xeon).", "r²SCAN relaxation of the stack in our DFT code, 10 runs (221 atoms): 196 to 421 s each on 16 vCPUs (AMD EPYC, Intel Xeon)."]}